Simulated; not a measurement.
{"formula": "Pb(IO3)2", "space_group": "P2_1/c", "property": "refractive index and optical absorption", "method": {"name": "r²SCAN by independent particles, moved to HSE06's gap, without excitons, local fields, phonons or spin–orbit coupling", "program": "dft", "known_error": "In our tests on 54 crystals with direct gaps over 1.2 eV, it missed the refractive index measured below the gap by 3% on average, while Abbe numbers were about a quarter too high, and absorption near the edge was often only half the measured."}, "notes": ["Local fields, which are strong in a molecule or a molecular ion, would lower the index most along its bonds, and can halve the birefringence. If p, d or f levels of Pb and I form a band edge, spin–orbit coupling mixes them, which can brighten a weak or forbidden transition, though not one that parity forbids, and can shrink the spread between polarisations.", "The onsets share the error of HSE06's gap. In our tests on ten halides of Tl or Pb, HSE06 without spin–orbit coupling missed the measured gap by 0.3 eV on average, either way.", "In our tests on five halides of Tl or Pb, HSE06's gap with the coupling was 0.4 to 1.0 eV narrower than the measured one.", "Coordinates of k are in the reciprocal axes of the conventional cell.", "The remaining notes are on the crystal's structure and ground state.", "The gap in r²SCAN is typically 20 to 30% too narrow, by our tests.", "With spin–orbit coupling a gap in r²SCAN is usually too narrow, so it needn't be nearer the real one than the gap without."], "caution": "Some of these results are doubtful; see the notes after them.", "structure": {"cell": {"a": 6.947, "b": 13.269, "c": 7.148, "beta": 116.77}, "sites": [["Pb", "4e", 0.0281, 0.1299, 0.3396], ["I", "4e", 0.3337, 0.6178, 0.8784], ["I", "4e", 0.337, 0.116, 0.972], ["O", "4e", 0.0845, 0.1679, 0.9501], ["O", "4e", 0.1491, 0.5566, 0.9608], ["O", "4e", 0.2685, 0.5175, 0.4461], ["O", "4e", 0.2959, 0.7477, 0.9284], ["O", "4e", 0.3116, 0.1461, 0.7134], ["O", "4e", 0.4175, 0.0943, 0.3815]], "relaxed_in": "r²SCAN", "starting_structure": "a calculated one from the Materials Cloud three-dimensional crystals database, as copied in the data set Massive Atomic Diversity"}, "values": {"refractive_index_at_long_wavelengths": 2.09, "electronic_permittivity": 4.37, "refractive_index_at_589_nm": 2.15, "refractive_index_at_589_nm_by_polarisation": {"perpendicular to the ab plane": 2.08, "along a": 2.19, "along b": 2.19}, "birefringence_at_long_wavelengths": 0.107, "birefringence_at_589_nm": 0.115, "abbe_number": 24, "onset_of_direct_absorption_at_1_per_μm_eV": 4.6, "onset_above_band_gap_eV": 0.06, "onset_of_direct_absorption_at_10_per_μm_eV": 4.76, "direct_absorption_at_589_nm_per_μm": 0, "efficiency_of_an_ideal_solar_cell_0.5_μm_thick_by_direct_absorption_percent": 0.0}, "ground_state": {"method": "r²SCAN", "program": "dft", "energy_above_hull_meV_per_atom": 0, "magnetic_order": "none"}, "notes_on_the_results": {"notes": ["Every transition is moved up by 0.82 eV, which makes the least direct gap 4.57 eV, as in HSE06. The band gap in HSE06 is 4.54 eV, and without phonons nothing is absorbed between the two.", "The transition across r²SCAN's least direct gap, at a point near k = (0.28, 0.17, 0.11), is weak: its Kane energy 2|p|²/m is 0.30 eV, as a mean over polarisations. The first transition at that point whose mean Kane energy is 1 eV or more lies 0.19 eV higher.", "Some polarisation reaches 1 per μm at 4.57 eV, and at 4.66 eV all of them do, a spread of 0.09 eV. The first polarisation lies at 24° from c and the last at 52° from a, 89° apart.", "Up to 12 eV, the mean ε₂, smoothed by 0.1 eV, has a peak of 6.4 at 5.9 eV.", "Spin–orbit coupling, which is left out, narrows the least direct gap by 0.22 eV, and may move the onsets by as much.", "The remaining notes are on the crystal's structure and ground state.", "The ground state's band edges weren't searched for again with spin–orbit coupling, so its gap with that may be too wide."]}, "run_times": {"this_property": ["HSE06 single point with band energies (36 atoms, 12 k-points, bands at 11 k-points): 2.0 min on 16 vCPUs (Intel Xeon).", "r²SCAN single point with independent-particle optics (36 atoms, 32 k-points, 288 bands, k·p interpolation between the k-points): 58 s on 16 vCPUs (AMD EPYC).", "r²SCAN single point with independent-particle optics (36 atoms, 32 k-points, 1 k-point for the optics, 66 empty bands): 56 s on 16 vCPUs (Intel Xeon).", "Together these used 63 vCPU-minutes."]}}